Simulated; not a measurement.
{"formula": "UN", "space_group": "Fm-3m", "property": "relaxed structure and ground state", "method": {"name": "rev-vdW-DF2", "program": "VASP 6.6.1", "in_general": "The crystal is relaxed with density functional theory in VASP, a plane-wave PAW code, using rev-vdW-DF2, a nonlocal van der Waals functional, with spin. DFT starts from a learned potential's guess (PET-MAD or PET-OMat) where that lies near the starting structure, and from the starting structure too where the guess goes far. A few collinear magnetic orders are tried wherever a moment survives, and the relaxation keeps the starting symmetry unless such an order lowers it. All this is at 0 K, for perfectly ordered crystals, without zero-point energy, spin–orbit coupling or a Hubbard U. VASP gives the energies, forces and stresses, and our own optimiser moves the atoms and the cell, with the stress corrected for the finite cutoff.", "caveats": ["The moments on uranium are the spins alone, without the orbital moment, which opposes the spin and is usually as large or larger. The real moments on uranium, and their order, may be quite different, and in many such metals they vanish.", "Spin–orbit coupling, which is left out, splits the 5f bands of uranium, and DFT can miss strong correlation in them, so the real states at the Fermi level may be quite different.", "A partly filled f shell can have several states, which VASP didn't search, so this one may not be the lowest. We haven't tested this functional against measurements on such crystals."]}, "notes": ["The moments on uranium are the spins alone, without the orbital moment, which opposes the spin and is usually as large or larger. The real moments on uranium, and their order, may be quite different, and in many such metals they vanish.", "Uranium has no stable isotope, so this crystal is radioactive.", "A partly filled f shell can have several states, which VASP didn't search, so this one may not be the lowest. We haven't tested this functional against measurements on such crystals."], "caution": "Some of these results are doubtful; see the notes after them.", "structure": {"cell": {"a": 4.848}, "sites": [["U", "4a", 0, 0, 0], ["N", "4b", 0.5, 0.5, 0.5]], "relaxed_in": "rev-vdW-DF2", "starting_structure": "a measured one from the Crystallography Open Database", "before_relaxation": {"space_group": "Fm-3m", "cell": {"a": 4.89}, "sites": [["U", "4a", 0, 0, 0], ["N", "4b", 0.5, 0.5, 0.5]]}}, "values": {"volume_Å3_per_atom": 14.24, "density_g_per_cm3": 14.69, "formation_energy_eV_per_atom": -1.46, "band_gap_eV": 0.0, "magnetic_order": "ferromagnetic", "net_spin_moment_μB_per_formula_unit": 1.26, "largest_atomic_spin_moment_μB": 1.05}, "measured": ["Measured at an unlisted temperature: a = 4.890 Å (Monatshefte für Chemie 110, 1109, 1979; COD 1537957). The relaxed volume is 2.5% smaller."], "notes_on_the_results": {"notes": ["Relaxed UN: space group Fm-3m, 2 atoms in the primitive cell, 14.24 Å³ per atom, 14.69 g/cm³", "Neighbours: U has 6 N at 2.42 Å and 12 U at 3.43 Å [UN₆ octahedron]. N has 6 U at 2.42 Å.", "Formation energy: −1.460 eV per atom, from α-U (space group Cmcm) and N₂ molecules.", "Magnetism: ferromagnetic, with a net moment of 1.26 μB per formula unit (μ₀M = 0.517 T). The pairs that N bridges at over 140° are U–N–U at 4.85 Å (180°). The moments within atomic spheres, whose radii are about 0.4 of each atom's shortest bond and so grow with it, are U 1.05, N −0.06 μB.", "This is the lowest state found from 15 collinear starts. On the structure relaxed from parallel spins, rougher runs with fewer k-points give the states these energies in meV per U, by the share of U–U pairs that are opposed: parallel, 0; 1/3 at 3.43 Å and 1/3 at 4.85 Å, +16.7; 1/4 at 3.43 Å and half at 4.85 Å, +18.4; 2/3 at 3.43 Å and none at 4.85 Å, +38; half at 3.43 Å and all at 4.85 Å, +40. With each relaxed and with the full k-points, the best other state of short period lies 40 meV per U higher. An order that turns over less often, as with two layers up and two down, or unevenly, as with one spin in four, lies closer to parallel spins, at +17.4 meV per U with the full k-points, but isn't counted as the best other state. At least one more order whose period is longer than the shortest in its direction lies closer too, and isn't counted either. The list leaves out further states, from +64 up.", "The fillings of the 5f orbitals in these states weren't compared, so some of the difference between them may not be a coupling of the spins. A test from parallel spins can end in the filling that they have here, and so can't rule that out.", "Band gap (rev-vdW-DF2): none, so it is a metal. The density of states at the Fermi level, averaged over about 0.1 eV, is 1.95 per eV per atom. Its spin polarisation is 66%, in favour of the majority spin. Spin–orbit coupling, which is left out, splits the 5f bands of uranium, and DFT can miss strong correlation in them, so the real states at the Fermi level may be quite different."]}, "run_times": {"this_calculation": ["VASP, rev-vdW-DF2 single point, 21 runs: from 17 s (2 atoms, 11×11×11 k-mesh, light settings) to 4.0 min (8 atoms, 1,024 k-points, spin-polarised) on 16 vCPUs, summing to 21 min.", "The learned potential PET-OMat, finite-difference Hessian to precondition DFT's relaxation, 7 runs: from 8 s (2 atoms) to 10 s (4 atoms) on 4 vCPUs (AMD EPYC), summing to 60 s.", "VASP, rev-vdW-DF2 relaxation, 7 runs (spin-polarised, 3 steps): from 63 s (2 atoms, 12×12×12 k-mesh) to 11 min (8 atoms, 1,024 k-points) on 16 vCPUs, summing to 25 min.", "VASP, rev-vdW-DF2 single point with band energies (2 atoms, 16×16×16 k-mesh, bands at 132 k-points, spin-polarised): 48 s on 16 vCPUs (Intel Xeon).", "Together these used 13 vCPU-hours."]}}